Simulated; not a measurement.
{"formula": "CsMg4Sb2As", "space_group": "P4/mmm", "property": "refractive index and optical absorption", "method": {"name": "r²SCAN+rVV10 by independent particles, moved to HSE06's gap, without excitons, local fields, phonons or spin–orbit coupling", "program": "dft", "known_error": "In our tests on 54 crystals with direct gaps over 1.2 eV, it missed the refractive index measured below the gap by 3% on average, while Abbe numbers were about a quarter too high, and absorption near the edge was often only half the measured."}, "notes": ["If p, d or f levels of Sb form a band edge, spin–orbit coupling mixes them, which can brighten a weak or forbidden transition, though not one that parity forbids, and can shrink the spread between polarisations.", "The onsets share the error of HSE06's gap. In our tests on 150 semiconductors to which it gave 1 to 4 eV, HSE06 missed the measured gap by 0.3 eV on average, and was up to about 1 eV too narrow in ionic ones.", "The remaining notes are on the crystal's structure and ground state.", "The gap in r²SCAN+rVV10 is typically 20 to 30% too narrow, by our tests.", "With spin–orbit coupling a gap in r²SCAN+rVV10 is usually too narrow, so it needn't be nearer the real one than the gap without."], "caution": "Some of these results are doubtful; see the notes after them.", "structure": {"cell": {"a": 4.621, "c": 11.14}, "sites": [["Cs", "1a", 0, 0, 0], ["Mg", "4i", 0, 0.5, 0.3505], ["Sb", "2h", 0.5, 0.5, 0.2107], ["As", "1b", 0, 0, 0.5]], "relaxed_in": "r²SCAN+rVV10", "starting_structure": "a calculated one from the Open Quantum Materials Database"}, "values": {"refractive_index_at_long_wavelengths": 2.8, "electronic_permittivity": 7.84, "refractive_index_at_589_nm": 3.18, "refractive_index_at_589_nm_by_polarisation": {"across c": 3.21, "along c": 3.11}, "birefringence_at_long_wavelengths": 0.017, "birefringence_at_589_nm": 0.096, "abbe_number": null, "onset_of_direct_absorption_at_1_per_μm_eV": 1.54, "onset_above_band_gap_eV": 0.12, "onset_of_direct_absorption_at_10_per_μm_eV": 2.88, "direct_absorption_at_589_nm_per_μm": 1.4, "efficiency_of_an_ideal_solar_cell_0.5_μm_thick_by_direct_absorption_percent": 24.9}, "ground_state": {"method": "r²SCAN+rVV10", "program": "dft", "energy_above_hull_meV_per_atom": 24, "magnetic_order": "none"}, "notes_on_the_results": {"notes": ["Every transition is moved up by 0.21 eV, which makes the least direct gap 1.42 eV, as in HSE06. That is also its band gap.", "The transition across r²SCAN+rVV10's least direct gap, at Γ, is weak: its Kane energy 2|p|²/m is 0.03 eV, as a mean over polarisations (0.05 across c and 0.00 along c). That is summed over the 2 transitions within about 0.03 eV of the lowest. The first transition at that point whose mean Kane energy is 1 eV or more lies 0.05 eV higher.", "Some polarisation reaches 1 per μm at 1.48 eV, and at 2.32 eV all of them do, a spread of 0.84 eV. By axis, it is first reached at 2.32 eV across c and 1.48 eV along c.", "Up to 8 eV, the mean ε₂, smoothed by 0.1 eV, has a peak of 22 at 4.1 eV.", "Light of 589 nm lies above the direct gap, so the index there is the real part of a complex one, which we haven't tested and which can change fast with the wavelength. The mean index rises by 0.4422 from 656 to 486 nm, for an Abbe number of 4.9, which doesn't count, since the crystal absorbs at or near those wavelengths.", "Sunlight (AM1.5G) offers 31.9 mA/cm² above the band gap of 1.42 eV, of which a film 500 nm thick on a mirror, with no reflection at its front, absorbs 24.2. With only the radiative loss of a perfect absorber with that gap, a film's efficiency would be 24.9%.", "Spin–orbit coupling, which is left out, narrows the least direct gap by 0.19 eV, and may move the onsets by as much. The absorption at 589 nm could then be much stronger."]}, "run_times": {"this_property": ["HSE06 single point with band energies (8 atoms, 64 k-points, bands at 1 k-point): 8 s on 16 vCPUs (AMD EPYC).", "r²SCAN+rVV10 single point with independent-particle optics (8 atoms, 72 k-points, 90 bands, k·p interpolation between the k-points): 74 s on 4 vCPUs (Intel Xeon).", "r²SCAN+rVV10 single point with independent-particle optics (8 atoms, 72 k-points, 1 k-point for the optics, 14 empty bands): 35 s on 4 vCPUs (Intel Xeon).", "Together these used 9.4 vCPU-minutes."]}}